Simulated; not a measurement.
{"formula": "Li2O2", "space_group": "P-62m", "property": "point defect", "of": {"defect": "S on O's site", "site": ["O", "2e", 0, 0, 0.3097]}, "method": {"name": "r²SCAN supercell at one k-point, searched from several starting structures in PBEsol, corrected for its size, and set against HSE06's band edges", "program": "VASP 6.6.1, with our DFT code for the band edges and the permittivity, and pydefect 0.10.1 for the correction"}, "notes": ["Each charge's spin was chosen at a k-point that splits degenerate levels, and in PBEsol unless another came close there, so a higher one may be the true one. An electron that might trap itself beside it wasn't sought. Only the nearest neighbours are listed, so longer bonds may be left out.", "The remaining notes are on the crystal's structure and ground state.", "The gap in r²SCAN is typically 20 to 30% too narrow, by our tests."], "caution": "Some of these results are doubtful; see the notes after them.", "structure": {"cell": {"a": 5.306, "c": 3.953}, "sites": [["Li", "3f", 0.311, 0, 0], ["Li", "3g", 0.6449, 0, 0.5], ["O", "2e", 0, 0, 0.3097], ["O", "4h", "1/3", "2/3", 0.1917]], "relaxed_in": "r²SCAN", "starting_structure": "a guess, made by putting other elements into another crystal's structure, and relaxing or resizing it with learned potentials"}, "values": {"stable_charges": null, "transition_levels": null, "formation_energy_with_fermi_level_at_valence_band_top_eV": null, "formation_energy_with_fermi_level_in_mid_gap_eV": null}, "ground_state": {"method": "r²SCAN", "program": "our DFT code", "energy_above_hull_meV_per_atom": 14, "magnetic_order": "none"}, "notes_on_the_results": {"notes": ["Charges from +2 to −4 were calculated, in a supercell of 96 atoms whose images lie 9.5 Å apart. There, at one mean-value k-point, away from Γ, VASP relaxed 25 defect structures with PBEsol, and then, with r²SCAN, the best at each charge that the defect held. A relaxation stops, often at its first step in the second functional, once it is predicted to gain under 4 meV more in the first or 8 meV in the second, and that gain is counted. One that runs out of steps may have up to 50 meV left. The size correction (after Kumagai and Oba) uses a static permittivity of 6.8 to 11.5 by axis. Of two sites it is on the one that is lowest at a charge of 0, by 0.01 eV in PBEsol. Its other charges were started only there, and on another site its levels may differ.", "The band edges are HSE06's, by our DFT code, 4.2 eV apart. Aligned by the mean electrostatic potential, HSE06's valence-band top lies 0.90 eV below r²SCAN's, and its conduction-band bottom 0.75 eV above r²SCAN's, whose gap is 2.58 eV with the supercell's settings. Unless it is said below, a deep level stays put while those edges move, so its depth changes by that edge's shift.", "The defect's levels aren't settled, since at a charge of −4 a run didn't finish or didn't settle.", "The study goes on without counting those runs of the defect, so none of the numbers below is settled. As the Fermi level rises through the gap, the defect's charge goes from +1 to 0, then −2, then −4. (+1/0) lies 1.18 eV above the valence-band top and 3.05 eV below the conduction-band bottom: its hole traps itself on and around one S (one with 1 O neighbour). That comes from the closed shell's own orbital, counted from the band edge, which avoids the self-interaction that spreads such a carrier. This level moves with that edge, so HSE06's shift is no part of its depth. (0/−2) lies 1.82 eV above the valence-band top and 2.41 eV below the conduction-band bottom. It takes more than one electron at once (negative U), and there the charge −1 lies 0.17 eV higher. (−2/−4) lies 1.95 eV above the valence-band top and 2.28 eV below the conduction-band bottom. It takes more than one electron at once (negative U), and there the charge −3 lies 0.55 eV higher.", "At a charge of 0, it has 1 O at 1.67 Å, where O had 1 O at 1.50 Å. At a charge of −2, it has 1 O at 1.66 Å, where O had 1 O at 1.50 Å. At a charge of −4, with two unpaired electrons and 76% of the atoms' spin on one S and two O, it has 2 O at 1.67 to 1.73 Å, where O had 1 O at 1.50 Å, and 2 O atoms have moved 0.7 Å towards the defect's site. At a charge of +1 the defect has the trapped hole. 42% of its orbital is on one S, with 29% on one O nearby. The S's bond to O, of 1.67 Å, shortens by 0.10 Å.", "Formation energy, not settled: 8.88 eV with the Fermi level in mid-gap (8.62 eV at the valence-band top and 0.43 eV at the conduction-band bottom), with chemical potentials, counted from the elements at 0 K, of −8.03 eV for S and −0.11 eV for O, in equilibrium with solid Li₂O from the Materials Project and solid Li₂SO₄ from the Materials Project. By these energies the crystal can't form from O₂ at 1000 K and 1 bar (−1.10 eV for O), so the growth that needs the least of that gas is taken, whether or not it is the best.", "At a charge of 0 the defect can capture an electron from the conduction-band bottom, which frees 2.24 eV. Its luminescence isn't settled, since with the atoms held the charge of −1 didn't stay on the defect, so these numbers are only for information. The atoms then move, by 2.4 amu^½ Å in mass-weighted distance, and give 1.91 eV to phonons, so the emission peaks at 0.33 eV. Of that relaxation, 0.34 eV is the correction for the cell's size, mostly for the ions' polarisation beyond it. The motion and its forces are only those within the cell. By the forces that set off that motion, the phonons' mean energy is 43 meV, and so the Huang–Rhys factor is 44. That makes the band 0.68 eV wide at half its height in the cold, and 0.82 eV at 300 K. The two states' parabolas cross 0.01 eV up, which is the classical barrier to capture without light. Any error in HSE06's gap passes into these energies. This capture is at the level (0/−1), 1.99 eV above the valence-band top and 2.24 eV below the conduction-band bottom. That isn't among the levels above, since the state at a charge of −1 misses being stable by 0.17 eV where it comes nearest. In that state, with one unpaired electron and 84% of the atoms' spin on two O, it has 1 O at 1.67 Å, where O had 1 O at 1.50 Å.", "At a charge of −4 at least one starting structure didn't settle, or rearranged the whole cell, and is left out.", "The remaining notes are on the crystal's structure and ground state.", "The crystal lies 14 meV per atom above another structure of this formula, one from the Materials Project in space group P6_3/mmc."], "on_the_method": {"known_error": "This sort of defect wasn't checked systematically, but donors' levels deeper than 0.1 eV were 0.4 eV from measured ones on average, and anion vacancies' 0.6 eV; formation energies were 0.5 eV off for Schottky and Frenkel pairs, nearly all in halides, and a like calculation of neutral oxygen vacancies was 0.8 eV off."}}, "run_times": {"this_property": ["Our DFT code, r²SCAN single point (12 atoms, 150 k-points): 6 s on 4 vCPUs (AMD EPYC).", "Our DFT code, HSE06 single point (12 atoms, 150 k-points): 11 s on 16 vCPUs (AMD EPYC).", "Our DFT code, r²SCAN single point with band energies (12 atoms, 288 k-points, bands at 4 k-points): 7 s on 4 vCPUs (AMD EPYC).", "Our DFT code, r²SCAN DFPT Γ-point phonons, permittivity and Born charges with their ground state (12 atoms, 150 k-points, further k-points of its own for the field's response): 25 s on 16 vCPUs (AMD EPYC).", "pydefect, finite-size charge corrections, 37 runs: 2 to 5 s each on 4 vCPUs, summing to 88 s.", "Its runs, timed or not, include those on the perfect crystal, and any on an element, but not those behind its hull of competing phases."]}}